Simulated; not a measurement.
{"formula": "ZnSn2Bi", "space_group": "R3m", "property": "optical response and colour of a metal", "method": {"name": "r²SCAN+rVV10", "program": "dft", "known_error": "In our tests on 21 metals, its reflectance near 633 nm missed the measured one by 4 percentage points in the median, but by 19 to 28 in copper, TiN and AuAl₂, and in an earlier test by 38 in VN."}, "notes": ["The spectrum is that of independent particles, without local fields or spin–orbit coupling. The free electrons' damping isn't calculated, but taken as 0.1 eV. The transitions between bands are smeared by 0.1 eV, and their lifetimes, which would smooth peaks and dips, are left out.", "A reflectance is a flat surface's at normal incidence, and the colour is that of its mirror reflection in daylight. They and ε are means over polarisations. The film is free-standing and has that mean ε, and the sunlight is AM1.5G. The sphere is far smaller than the wavelength, and a value for a range is a mean over photon energy. The dip is the lowest clear local minimum from 390 to 750 nm, and its place is only rough.", "The lowest plasmon is taken as the first energy at which ε₁ rises through zero with an ε₂ under 2, or under 5 if that zero is sharp. The strongest peak of energy loss can lie far higher. Over 8 eV ε₁ often grazes zero, so the plasmon can be many eV wide, and another zero could have counted. Its energy hasn't been tested against measurement."], "values": {"unscreened_plasma_energy_of_free_electrons_eV": 6.83, "least_unscreened_plasma_energy_over_polarisations_eV": 5.98, "polarisation_of_plasmon_and_onset": "along c", "lowest_plasmon_eV": 13.2, "interband_onset_eV": null, "reflectance_percent": {"450 nm": 76, "550 nm": 71, "633 nm": 77, "650 nm": 78}, "permittivity_at_633_nm": {"ε1": -23, "ε2": 19}, "dip_in_reflectance": {"wavelength_nm": 500, "reflectance_percent": 68}, "interband_ε2": {"0.5 eV": 179, "0.75 eV": 101, "1 eV": 57, "1.25 eV": 35, "1.5 eV": 30, "2 eV": 18, "3 eV": 12, "5 eV": 3.3}, "plasmonic_quality_−ε1/ε2_at_633_nm": 1.2, "colour_CIELAB": {"L*": 88, "a*": 5, "b*": -2, "C*": 6}, "sunlight_absorbed_by_an_opaque_piece_percent": 21, "daylight_through_a_10_nm_film_percent": 19, "width_of_hyperbolic_range_eV": 0.0, "absorption_of_a_small_sphere_in_water_um2_per_um3": {"400 to 700 nm": 8.5, "700 to 1350 nm": 2.2}, "mean_interband_ε2_from_800_to_2500_nm": 72}, "structure": {"cell": {"a": 4.349, "c": 19.518}, "sites": [["Zn", "3a", 0, 0, 0], ["Sn", "3a", 0, 0, 0.3953], ["Sn", "3a", 0, 0, 0.5984], ["Bi", "3a", 0, 0, 0.8332]], "relaxed_in": "r²SCAN+rVV10", "starting_structure": "a calculated one from the Alexandria database"}, "ground_state": {"method": "r²SCAN+rVV10", "program": "dft", "energy_above_hull_meV_per_atom": 144, "magnetic_order": "none"}, "notes_on_the_results": {"notes": ["The free electrons' plasma energy is 6.83 eV (6.0 across c and 8.3 along c). The plasmon is given for light polarised along c, where the crystal conducts best. With the transitions between bands, the lowest plasmon lies at 13.20 eV, where that polarisation's ε₁ rises through zero and ε₂, with the free electrons' part, is 0.37.", "Up to 8 eV, the mean ε₂ of the transitions between bands has a local peak of 22 at 2.6 eV. For light polarised along c, the ε₂ of the transitions between bands is already over 1 at 0.3 eV, the lowest energy that is looked at, so no onset is given. A clear window, in which it stays under 1 just above the plasmon, is looked for only where the plasmon lies under 5 eV.", "At 633 nm, by axis, ε is −15 + 21i across c and −38 + 16i along c. Depending on the polarisation, it reflects 71% across c and 89% along c, a contrast of 18 points.", "Between 0.5 and 5 eV, a small sphere of it in water absorbs with its most prominent peak at 2.43 eV, where its cross-section for each volume is 9.9 μm² per μm³ and ε is −5.4 + 21i for the polarisation that absorbs most. By 5 eV that cross-section has risen further, to 83. The sphere's plasmon needs ε₁ near −3.5 and a small ε₂."]}, "run_times": {"this_property": ["r²SCAN+rVV10 single point with independent-particle optics (4 atoms, 675 k-points, 59 bands, k·p interpolation between the k-points): 75 s on 4 vCPUs (AMD EPYC)."]}}